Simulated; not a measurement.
{"formula": "HfVCu2Ge4", "space_group": "P4mm", "property": "plasma frequency and Fermi velocity", "method": {"name": "r²SCAN", "program": "The DFT code and BoltzTraP2 26.3.1", "known_error": "In our tests on 28 metals, its plasma frequencies missed the measured ones by 13% in the median and were mostly too high, most of all in the magnets Fe and FeSn, at 1.7 and 2.6 times the measured."}, "notes": ["BoltzTraP2 interpolated the bands from 165 irreducible k-points. The sums over the Fermi surface are at 300 K, without spin–orbit coupling. The plasma frequency is Drude's, unscreened. All electrons are taken to have one mean free path λ, which isn't calculated. Correlations that make electrons heavier are left out.", "These are the figures of the magnetic order that is given, and can change much with that order."], "caution": "The crystal's structure or ground state is in some doubt; see the notes after the results.", "values": {"plasma_frequency_eV": 2.76, "rms_fermi_velocity_1e5_m_per_s": 4.64, "resistivity_times_mean_free_path_1e-16_ohm_m2": 32.4, "lowest_plasma_frequency_eV": 1.82, "highest_plasma_frequency_eV": 3.12, "resistivity_times_mean_free_path_along_best_axis_1e-16_ohm_m2": 26.1, "resistivity_times_mean_free_path_along_worst_axis_1e-16_ohm_m2": 63.3, "spin_polarisation_of_current_percent": -6}, "structure": {"cell": {"a": 3.68, "c": 8.883}, "sites": [["Hf", "1a", 0, 0, 0], ["V", "1b", 0.5, 0.5, 0.4615], ["Cu", "2c", 0.5, 0, 0.722], ["Ge", "1a", 0, 0, 0.5403], ["Ge", "1b", 0.5, 0.5, 0.9062], ["Ge", "2c", 0.5, 0, 0.2451]], "relaxed_in": "r²SCAN", "starting_structure": "a calculated one from the Open Quantum Materials Database"}, "ground_state": {"method": "r²SCAN", "program": "dft", "energy_above_hull_meV_per_atom": 51, "magnetic_order": "ferromagnetic", "kind_of_order_is_decided_in_this_method": false}, "notes_on_the_results": {"notes": ["The plasma frequency is 3.12 eV in the ab plane and 1.82 along c, with a root mean square of 2.76.", "The resistivity times λ is 26.1 × 10⁻¹⁶ Ω m² in the ab plane and 63.3 along c, with a harmonic mean of 32.4.", "The mean plasma frequency is 1.89 eV for the majority spin and 2.00 eV for the minority spin, which add in squares. In these sums the two spins have 0.09 and 0.11 states per eV and atom, with root-mean-square velocities of 4.83 and 4.49 × 10⁵ m/s. With one relaxation time, the current's spin polarisation is 6%, in favour of the minority spin.", "The remaining notes are on the crystal's structure and ground state.", "The magnetic order is undecided, since the lowest states are too close to rank with confidence. DFT often gives a metal weak moments that the real one lacks, so this one's may not be real."]}, "run_times": {"this_property": ["r²SCAN single point with band energies, 3 runs (8 atoms, 784 k-points, spin-polarised): from 18 s (bands at 72 k-points) to 47 s (bands at 320 k-points) on 16 vCPUs (AMD EPYC), summing to 87 s.", "BoltzTraP2, band interpolation and Boltzmann transport, 2 runs (8 atoms, 8 bands): 3 s (72 irreducible k-points) and 4 s (165 irreducible k-points) on 4 vCPUs (Intel Xeon).", "Together these used 24 vCPU-minutes."]}}